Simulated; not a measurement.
{"formula": "ZnAl2O4", "space_group": "Fd-3m", "property": "cell", "units": {"volume": "Å³ per atom", "a": "Å"}, "notes": ["The measured volume is a single paper's, mostly at room temperature, and other papers' can differ from it by 1 or 2%.", "A calculated cell leaves out zero-point and thermal expansion, unless its method names them.", "The starting structure is a measured one from the Crystallography Open Database, with 14 atoms in the primitive cell.", "A method without structure_from relaxed the crystal itself. Its time sums all of its runs on this crystal, with any search of magnetic orders. A method with structure_from starts from that ground state, whose runs its time leaves out, and so does one with relaxed_again_from, which then relaxes the crystal by its own method. Runs on elements and free atoms, which many crystals share, are mostly left out too. Machines differ, so like runs' times can differ severalfold. K-points are counted before symmetry."], "calculated": {"the local density approximation": [{"method": "LDA", "program": "our DFT code", "values": {"volume": 9.16, "a": 8.006}, "vCPU_hours": 0.016, "longest_run": "Our DFT code, LDA relaxation (14 atoms, 4×4×4 k-mesh, 5 steps): 4 s on 4 vCPUs (Intel Xeon)"}], "GGAs": [{"method": "AM05", "program": "VASP 6.6.1", "values": {"volume": 9.49, "a": 8.099}}, {"method": "BLYP", "program": "our DFT code", "values": {"volume": 9.95, "a": 8.23}, "vCPU_hours": 0.022, "longest_run": "Our DFT code, BLYP relaxation (14 atoms, 4×4×4 k-mesh, 7 steps): 8 s on 4 vCPUs (Intel Xeon)"}, {"method": "PBE", "program": "VASP 6.6.1", "values": {"volume": 9.75, "a": 8.172}}, {"method": "PBE", "program": "our DFT code", "values": {"volume": 9.74, "a": 8.172}, "vCPU_hours": 0.028, "longest_run": "Our DFT code, PBE single point (14 atoms, 4×4×4 k-mesh, spin-polarised): 9 s on 4 vCPUs (Intel Xeon)"}, {"method": "PBEsol", "program": "our DFT code", "values": {"volume": 9.46, "a": 8.091}, "vCPU_hours": 0.018, "longest_run": "Our DFT code, PBEsol single point (14 atoms, 4×4×4 k-mesh, spin-polarised): 3 s on 4 vCPUs (Intel Xeon)"}, {"method": "PBEsol", "program": "VASP 6.6.1", "values": {"volume": 9.47, "a": 8.093}}, {"method": "revPBE", "program": "our DFT code", "values": {"volume": 9.93, "a": 8.224}, "vCPU_hours": 0.021, "longest_run": "Our DFT code, revPBE relaxation (14 atoms, 4×4×4 k-mesh, 7 steps): 7 s on 4 vCPUs (Intel Xeon)"}, {"method": "RPBE", "program": "our DFT code", "values": {"volume": 10.0, "a": 8.243}, "vCPU_hours": 0.023, "longest_run": "Our DFT code, RPBE relaxation (14 atoms, 4×4×4 k-mesh, 7 steps): 7 s on 4 vCPUs (Intel Xeon)"}, {"method": "PBEsol, at 300 K with vibrations, on the crystal relaxed again in that", "program": "Our DFT code; the learned potential PET-OMAD; the learned potential PET-MAD; the learned potential PET-OMat", "relaxed_again_from": "r²SCAN", "calculation": "quasi-harmonic phonons", "notes": ["Learned potentials only chose its wavevectors and screened its stability."], "values": {"volume": 9.57}, "details": {"volume": "and 9.46 without them"}, "vCPU_hours": 0.36, "longest_run": "Our DFT code, PBEsol single point (28 atoms, 36 k-points): 18 s on 4 vCPUs (AMD EPYC)"}], "GGAs with dispersion forces": [{"method": "BEEF-vdW", "program": "VASP 6.6.1", "values": {"volume": 9.8, "a": 8.187}}, {"method": "optB86b-vdW", "program": "VASP 6.6.1", "values": {"volume": 9.59, "a": 8.127}}, {"method": "optB88-vdW", "program": "VASP 6.6.1", "values": {"volume": 9.65, "a": 8.144}}, {"method": "PBE+D3", "program": "our DFT code", "values": {"volume": 9.55, "a": 8.118}, "vCPU_hours": 0.023, "longest_run": "Our DFT code, PBE+D3 relaxation (14 atoms, 4×4×4 k-mesh, 5 steps): 5 s on 4 vCPUs (Intel Xeon)"}, {"method": "rev-vdW-DF2", "program": "VASP 6.6.1", "values": {"volume": 9.6, "a": 8.132}}, {"method": "revPBE+D3", "program": "our DFT code", "values": {"volume": 9.54, "a": 8.115}, "vCPU_hours": 0.02, "longest_run": "Our DFT code, revPBE+D3 relaxation (14 atoms, 4×4×4 k-mesh, 5 steps): 5 s on 4 vCPUs (Intel Xeon)"}, {"method": "rVV10", "program": "VASP 6.6.1", "values": {"volume": 9.83, "a": 8.196}}, {"method": "vdW-DF-cx", "program": "VASP 6.6.1", "values": {"volume": 9.53, "a": 8.111}}, {"method": "vdW-DF2", "program": "VASP 6.6.1", "values": {"volume": 10.11, "a": 8.274}}, {"method": "vdW-DF3-opt2", "program": "VASP 6.6.1", "values": {"volume": 9.56, "a": 8.121}}], "meta-GGAs": [{"method": "LAK", "program": "VASP 6.6.1", "values": {"volume": 9.58, "a": 8.125}}, {"method": "MS2", "program": "VASP 6.6.1", "values": {"volume": 9.4, "a": 8.073}}, {"method": "revTPSS", "program": "VASP 6.6.1", "values": {"volume": 9.57, "a": 8.122}}, {"method": "r²SCAN", "program": "our DFT code", "values": {"volume": 9.42, "a": 8.079}, "vCPU_hours": 0.062, "longest_run": "Our DFT code, r²SCAN relaxation (14 atoms, 4×4×4 k-mesh, 4 steps): 17 s on 4 vCPUs (Intel Xeon)"}, {"method": "r²SCAN", "program": "VASP 6.6.1", "values": {"volume": 9.41, "a": 8.078}}, {"method": "r²SCAN", "program": "ABINIT 10.8.3", "values": {"volume": 9.44, "a": 8.085}}, {"method": "r²SCAN+D3", "program": "our DFT code", "values": {"volume": 9.33, "a": 8.054}, "vCPU_hours": 0.03, "longest_run": "Our DFT code, r²SCAN+D3 single point (14 atoms, 4×4×4 k-mesh, spin-polarised): 6 s on 4 vCPUs (Intel Xeon)"}, {"method": "r²SCAN+D4", "program": "our DFT code", "values": {"volume": 9.34, "a": 8.058}, "vCPU_hours": 0.037, "longest_run": "Our DFT code, r²SCAN+D4 single point (14 atoms, 4×4×4 k-mesh, spin-polarised): 8 s on 4 vCPUs (Intel Xeon)"}, {"method": "r²SCAN+rVV10", "program": "our DFT code", "values": {"volume": 9.36, "a": 8.062}, "vCPU_hours": 0.044, "longest_run": "Our DFT code, r²SCAN+rVV10 relaxation (14 atoms, 4×4×4 k-mesh, 4 steps): 10 s on 4 vCPUs (Intel Xeon)"}, {"method": "SCAN", "program": "VASP 6.6.1", "values": {"volume": 9.36, "a": 8.063}}, {"method": "r²SCAN, at 300 K with vibrations", "program": "Our DFT code; the learned potential PET-OMAD; the learned potential PET-MAD; the learned potential PET-OMat", "structure_from": "r²SCAN", "calculation": "quasi-harmonic phonons", "notes": ["Learned potentials only chose its wavevectors and screened its stability."], "values": {"volume": 9.52}, "details": {"volume": "and 9.42 without them"}, "vCPU_hours": 0.55, "longest_run": "Our DFT code, r²SCAN single point (28 atoms, 36 k-points): 37 s on 4 vCPUs (AMD EPYC)"}], "hybrid functionals": [{"method": "B3LYP", "program": "our DFT code", "values": {"volume": 9.61, "a": 8.134}, "vCPU_hours": 0.22, "longest_run": "Our DFT code, B3LYP single point with band energies (14 atoms, 4×4×4 k-mesh, bands at 1 k-point): 20 s on 16 vCPUs (AMD EPYC)"}, {"method": "HSE06", "program": "our DFT code", "values": {"volume": 9.42, "a": 8.081}, "vCPU_hours": 0.41, "longest_run": "Our DFT code, HSE06 relaxation (14 atoms, 3×3×3 k-mesh, 4 steps): 55 s on 16 vCPUs (Intel Xeon)"}, {"method": "HSE06", "program": "VASP 6.6.1", "values": {"volume": 9.43, "a": 8.083}}, {"method": "HSE06+D3", "program": "our DFT code", "values": {"volume": 9.22, "a": 8.023}, "vCPU_hours": 0.2, "longest_run": "Our DFT code, HSE06+D3 relaxation (14 atoms, 3×3×3 k-mesh, 4 steps): 16 s on 16 vCPUs (Intel Xeon)"}, {"method": "HSEsol", "program": "our DFT code", "values": {"volume": 9.23, "a": 8.025}, "vCPU_hours": 0.25, "longest_run": "Our DFT code, HSEsol single point (14 atoms, 4×4×4 k-mesh): 22 s on 16 vCPUs (AMD EPYC)"}, {"method": "PBE0", "program": "our DFT code", "values": {"volume": 9.42, "a": 8.079}, "vCPU_hours": 0.18, "longest_run": "Our DFT code, r²SCAN relaxation (14 atoms, 4×4×4 k-mesh, 4 steps): 17 s on 4 vCPUs (Intel Xeon)"}, {"method": "r²SCAN0", "program": "our DFT code", "values": {"volume": 9.24, "a": 8.029}, "vCPU_hours": 0.34, "longest_run": "Our DFT code, r²SCAN0 relaxation (14 atoms, 3×3×3 k-mesh, 4 steps): 45 s on 16 vCPUs (Intel Xeon)"}, {"method": "r²SCANh", "program": "our DFT code", "values": {"volume": 9.34, "a": 8.058}, "vCPU_hours": 0.2, "longest_run": "Our DFT code, r²SCAN relaxation (14 atoms, 4×4×4 k-mesh, 4 steps): 17 s on 4 vCPUs (Intel Xeon)"}], "quantum Monte Carlo and coupled clusters": [{"method": "AFQMC", "program": "Our DFT code; VASP 6.6.1", "structure_from": "r²SCAN", "calculation": "AFQMC on the volume", "qualified_as": {"volume": "in a supercell of 14 atoms, carried to the infinite crystal by the RPA"}, "uncertainty_of_the_calculation": {"volume": 0.1}, "notes": ["Our DFT code calculated the energy by auxiliary-field quantum Monte Carlo (AFQMC) at 8.52, 9.42 and 10.41 Å³ per atom, in a supercell of 14 atoms at one k-point, with a basis made from PBEsol's orbitals. VASP carried it to the infinite crystal by the random-phase approximation (RPA) on Hartree–Fock orbitals. At each volume, r²SCAN relaxed the atoms.", "Correlation in the outer cores of Al and As is left out here, and in tests with the RPA that omission enlarged three compounds' volumes by 0.7 to 2.5%."], "values": {"volume": 9.49}}]}, "without_a_value": [{"methods": ["r²SCAN-L in VASP"], "why": "Our set-up doesn't run it."}, {"methods": ["OFR2 in VASP"], "why": "Our set-up doesn't run it."}]}